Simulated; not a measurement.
{"formula": "La4TeS3", "space_group": "P6_3/mmc", "property": "electric field gradients and quadrupole couplings", "method": {"name": "r²SCAN+rVV10", "program": "dft", "known_error": "In our tests on 74 crystals, 83 quadrupole couplings of various elements lay typically 10% from the measured ones, and within 25% four times in five, though small ones can be far off."}, "notes": ["The gradients are for atoms at rest. Vzz is the tensor's principal value of largest size. A coupling is the size of eQVzz/h, for the isotope's tabulated quadrupole moment Q (Stone, IAEA, INDC(NDS)-0833, 2021). A site's number counts its element's sites in the structure's order.", "Spin–orbit coupling is left out, which can move the gradients at and beside Te. In our tests it moved some heavy elements' by next to nothing, and Bi's in Bi₂Se₃ by over half."], "caution": "Some of these results are doubtful; see the notes after them.", "values": {"sites": {"La1": {"Vzz_1e21_V_per_m2": -2.13, "asymmetry": 0.0, "Vzz_axis": "along c", "isotope": "139La", "quadrupole_coupling_size_MHz": 10.6, "highest_NQR_line_MHz": 2.27}, "La2": {"Vzz_1e21_V_per_m2": 1.31, "asymmetry": 0.0, "Vzz_axis": "along c", "isotope": "139La", "quadrupole_coupling_size_MHz": 6.51, "highest_NQR_line_MHz": 1.4}, "Te": {"Vzz_1e21_V_per_m2": 5.8, "asymmetry": 0.0}, "S1": {"Vzz_1e21_V_per_m2": -0.63, "asymmetry": 0.0, "isotope": "33S", "quadrupole_coupling_size_MHz": 1.05, "highest_NQR_line_MHz": 0.525}, "S2": {"Vzz_1e21_V_per_m2": 0.11, "asymmetry": 0.0, "isotope": "33S", "quadrupole_coupling_size_MHz": 0.18, "highest_NQR_line_MHz": 0.09}}}, "structure": {"cell": {"a": 4.211, "c": 28.429}, "sites": [["La", "4e", 0, 0, 0.1733], ["La", "4f", "1/3", "2/3", 0.0605], ["Te", "2c", "1/3", "2/3", 0.25], ["S", "2a", 0, 0, 0], ["S", "4f", "1/3", "2/3", 0.6169]], "relaxed_in": "r²SCAN+rVV10", "starting_structure": "a calculated one from the Alexandria database"}, "ground_state": {"method": "r²SCAN+rVV10", "program": "dft", "energy_above_hull_meV_per_atom": 12, "magnetic_order": "none"}, "notes_on_the_results": {"notes": ["At Te, S1 and S2, a coarser mesh of k-points may change the gradient by up to a quarter, or by 0.04 × 10²¹ V/m² where it is small."]}, "run_times": {"this_property": ["r²SCAN+rVV10 single point with electric field gradients, 2 runs (16 atoms): 12 s (675 k-points) and 15 s (288 k-points) on 16 vCPUs (AMD EPYC)."]}}